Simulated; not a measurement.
{"formula": "CaPtAs", "space_group": "P-6m2", "property": "plasma frequency and Fermi velocity", "method": {"name": "r²SCAN", "program": "The DFT code and BoltzTraP2 26.3.1", "known_error": "In our tests on 28 metals, its plasma frequencies missed the measured ones by 13% in the median and were mostly too high, most of all in the magnets Fe and FeSn, at 1.7 and 2.6 times the measured."}, "notes": ["BoltzTraP2 interpolated the bands from 260 irreducible k-points. The sums over the Fermi surface are at 300 K, without spin–orbit coupling. The plasma frequency is Drude's, unscreened. All electrons are taken to have one mean free path λ, which isn't calculated. Correlations that make electrons heavier are left out."], "values": {"plasma_frequency_eV": 4.98, "rms_fermi_velocity_1e5_m_per_s": 6.16, "resistivity_times_mean_free_path_1e-16_ohm_m2": 15.1, "lowest_plasma_frequency_eV": 1.13, "highest_plasma_frequency_eV": 6.05, "resistivity_times_mean_free_path_along_best_axis_1e-16_ohm_m2": 10.5, "resistivity_times_mean_free_path_along_worst_axis_1e-16_ohm_m2": 122}, "structure": {"cell": {"a": 4.216, "c": 12.493}, "sites": [["Ca", "1a", 0, 0, 0], ["Ca", "2g", 0, 0, 0.3331], ["Pt", "1d", "1/3", "2/3", 0.5], ["Pt", "2i", "2/3", "1/3", 0.1673], ["As", "1f", "2/3", "1/3", 0.5], ["As", "2h", "1/3", "2/3", 0.1632]], "relaxed_in": "r²SCAN", "starting_structure": "a calculated one from the Alexandria database"}, "ground_state": {"method": "r²SCAN", "program": "dft", "energy_above_hull_meV_per_atom": 19, "magnetic_order": "none"}, "notes_on_the_results": {"notes": ["The plasma frequency is 6.05 eV in the ab plane and 1.13 along c, with a root mean square of 4.98. On their own k-mesh, these sums have 0.53 states per eV and atom at the Fermi level.", "The resistivity times λ is 10.5 × 10⁻¹⁶ Ω m² in the ab plane and 122 along c, with a harmonic mean of 15.1.", "The remaining notes are on the crystal's structure and ground state.", "The crystal lies 19 meV per atom above another structure of this formula, one from Alexandria in space group I4_1md."]}, "run_times": {"this_property": ["r²SCAN single point with band energies (9 atoms, 400 k-points, bands at 48 k-points): 59 s on 4 vCPUs (Intel Xeon).", "r²SCAN single point with band energies, 4 runs (9 atoms, 400 k-points): from 19 s (bands at 120 k-points) to 43 s (bands at 320 k-points) on 16 vCPUs (Intel Xeon), summing to 2.2 min.", "BoltzTraP2, band interpolation and Boltzmann transport, 3 runs (9 atoms, 6 bands): from 9 s (260 irreducible k-points) to 11 s (120 irreducible k-points) on 4 vCPUs (AMD EPYC), summing to 30 s.", "Together these used 41 vCPU-minutes."]}}